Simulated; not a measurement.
{"formula": "Cu2Cd0.333Zn0.667GeSe4", "space_group": "I-42m", "property": "random alloy", "of": {"alloy": "Cu2Cd1-xZnxGeSe4", "x": 0.667}, "method": {"name": "r²SCAN on a special quasirandom cell of 96 atoms, at 0 K and without the entropy of mixing; the gap is HSE06's without spin–orbit coupling, self-consistent on one k-point, plus what a dense mesh adds in the end members, and with degenerate band edges averaged", "program": "The DFT code, and icet 4.0 for the arrangement", "known_error": "In our tests on 80 compounds of Cu or Ag, HSE06 missed the measured gap by 0.35 eV on average, and was usually too narrow."}, "notes": ["The gap with spin–orbit coupling is HSE06's, less the 0.05 eV that the coupling takes from the end members' gaps in r²SCAN, in proportion.", "In our tests two codes' mixing energies differed by up to 1.3 meV per atom, which here would be 0.05 eV in the interaction parameter.", "The cell holds only 4 Cd atoms, so it is a rough stand-in for a random alloy, above all for the bowing.", "The distances are means over each shared site's 4 nearest atoms.", "The formation energy is relative to fcc Cu, hcp Zn, hcp Cd, diamond Ge and trigonal Se.", "Coordinates of k are in the reciprocal axes of the conventional cell."], "values": {"band_gap_eV": 0.83, "band_gap_with_spin_orbit_eV": 0.78, "gap_type": "direct", "valence_top_at": "Γ", "conduction_bottom_at": "Γ", "gaps_to_the_conduction_edge_at_other_points_eV": {"zone-boundary point k = (0.5, 0.5, 0)": 1.12}, "bowing_at_this_x_eV": -0.04, "end_members_gaps_in_this_structure_eV": {"Cu2CdGeSe4": 0.85, "Cu2ZnGeSe4": 0.81}, "mixing_energy_meV_per_atom": 1.6, "interaction_parameter_eV_per_shared_site": 0.056, "formation_energy_eV_per_atom": -0.427, "density_g_per_cm3": 5.58, "volume_Å3_per_atom": 22.21, "volume_above_vegards_law_percent": 0.0, "mean_nearest_neighbour_distances_Å": {"Cd–Se": 2.65, "Zn–Se": 2.48}}, "structure": {"cell": {"a": 5.64, "c": 11.171}, "sites": [["Cu", "4d", 0, 0.5, 0.25], [{"Cd": 0.333, "Zn": 0.667}, "2a", 0, 0, 0], ["Ge", "2b", 0, 0, 0.5], ["Se", "8i", 0.24, 0.24, 0.3689]], "relaxed_in": "r²SCAN", "starting_structure": "one between the relaxed Cu2CdGeSe4 and Cu2ZnGeSe4, both begun in the structure of Cu2CdGeSe4, which is a calculated one from the Materials Project"}, "ground_state": {"method": "r²SCAN", "program": "dft", "energy_above_hull_meV_per_atom": 8}, "notes_on_the_results": {"notes": ["Among measured and predicted phases the hull is of Cu5Ge2Se7 (C2), ZnSe (F-43m), CdSe (P6_3mc), GeSe2 (P2_1/c) and Ge, and lies 6 meV per atom below the end members in this structure, from which the mixing energy is taken.", "The structure is the supercell's average, in Cu2CdGeSe4's symmetry, and the atoms lie up to 0.15 Å from its sites. A learned potential took the relaxation's first steps, and DFT finished it."]}, "run_times": {"this_property": ["r²SCAN single point, 5 runs (8 atoms): from 6 s (75 k-points, light settings) to 15 s (200 k-points) on 4 vCPUs (AMD EPYC), summing to 49 s.", "r²SCAN relaxation (8 atoms, 5×5×5 k-mesh, 4 steps): 17 s on 4 vCPUs (AMD EPYC).", "r²SCAN single point with band energies, 3 runs (8 atoms, 147 k-points): from 8 s (bands at 3 k-points) to 15 s (bands at 70 k-points) on 4 vCPUs (AMD EPYC), summing to 31 s.", "The learned potential PET-MAD, first guess at the structure, which DFT may not use (8 atoms): 16 s on 4 vCPUs (Intel Xeon).", "r²SCAN single point, 7 runs (8 atoms): from 16 s (200 k-points, light settings) to 39 s (600 k-points) on 4 vCPUs (Intel Xeon), summing to 2.6 min.", "r²SCAN relaxation (8 atoms, 245 k-points, 4 steps): 36 s on 4 vCPUs (Intel Xeon).", "r²SCAN relaxation (96 atoms, 2×2×2 k-mesh, 4 steps): 4.6 min on 16 vCPUs (Intel Xeon).", "r²SCAN single point with band energies, 5 runs (8 atoms): from 9 s (12 k-points, bands at 2 k-points) to 49 s (245 k-points, bands at 114 k-points) on 4 vCPUs (Intel Xeon), summing to 1.9 min.", "r²SCAN single point with band energies (96 atoms, 1 k-point, bands at 3 k-points): 63 s on 16 vCPUs (Intel Xeon).", "The learned potential PET-MAD, relaxations of the shaken end members, with the choice of their supercell (96 atoms): 41 s on 4 vCPUs (Intel Xeon).", "HSE06 single point with band energies, 4 runs (8 atoms, bands at 2 k-points): from 25 s (12 k-points) to 33 s (75 k-points) on 16 vCPUs (Intel Xeon), summing to 1.9 min.", "icet and the learned potential PET-MAD, search for a special quasirandom structure, and its relaxation to start DFT from (96 atoms): 53 s on 4 vCPUs (Intel Xeon).", "r²SCAN+SOC single point with band energies, 2 runs (8 atoms, 12 k-points, bands at 2 k-points): 27 to 28 s each on 4 vCPUs (Intel Xeon).", "HSE06 single point with unfolded bands (96 atoms, 1 k-point, bands at 2 k-points): 49 min on 32 vCPUs (Intel Xeon).", "Together these used 29 vCPU-hours.", "Its runs, timed or not, include those on its pure end members."]}}